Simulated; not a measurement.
{"material": "amorphous SiO₂/largely crystalline HfO₂ with an oxide layer of 75% Ba and 25% V", "family": "dipole layers between amorphous silica and largely crystalline hafnia", "design": {"dopant": "V", "codopant": "Ba", "share": 75}, "added_cations_1e14_per_cm2": {"Ba": 5.44, "V": 1.81}, "method": "Learned potentials made this structure. NEP89 quenched the two films, and PET-MAD relaxed them, and then, with every mass set to 25 u, melted the middle of the stack at 5000 K, held it at 3200 K for 4.5 ps, cooled it to 1400 K in 9 ps and then to 100 K, and relaxed it. r²SCAN at 500 eV (PAW, Γ point, dipole correction) then relaxed it for up to 12 steps, towards 0.12 eV/Å. Atoms tagged 0 stayed where the potentials put them, and those tagged 2 moved as one body. The undoped stacks' and crystalline oxides' values were calculated beforehand in the DFT code, with the same PAW files. A threshold shift is the vacuum step of a blank, which is the same stack with a layer of HfO₂, less this stack's.", "check_against_measurements": "This method missed its check: for six elements, differences between mean shifts were 0.32 V off, where 0.25 was allowed and predicting no change gives 0.44. That supports a large change's direction, and not its size. The other quantities are unchecked. No measured shift was compared for Ba. No measured shift was compared for V.", "limits": "There is no silicon channel, gate metal or fixed charge, and the layer was put at the interface by hand. The potentials have no explicit long-range electrostatics. PET-MAD's energies favour large dipoles more than r²SCAN's do, so it probably exaggerates differences between layers. The slab's free faces can set its gap. The melt's height is fixed by an assumed volume for each oxide, which the added thickness mostly repeats.", "note": "This is one small glass. Its step scatters from glass to glass by 0.6 to 1.2 V, depending on the layer, so only the mean of many is a prediction. A state's shares are as the DFT code divides it among the atoms, and another division would give other shares.", "zero_of_the_shifts": "The blank only adds HfO₂ to HfO₂, which should shift nothing, yet its vacuum step lies 0.26 ± 0.05 V from that of the stack with no layer, for an unknown cause. So the zero of these shifts is unsure by about that much, and those from the blank were mostly more negative than the measured ones.", "threshold_shift_of_all_cells_V": {"mean": -1.229, "standard_error": 0.091, "cells": 128, "mean_from_the_stack_with_no_layer": -0.965}, "r2SCAN": {"vacuum_step_hafnia_less_silica_eV": -0.109, "slab_gap_eV": 3.08, "highest_filled_state_shares": {"Si": 0.0, "O": 0.95, "Hf": 0.05, "Ba": 0.0, "V": 0.0}, "lowest_empty_state_shares": {"Si": 0.0, "O": 0.27, "Hf": 0.01, "Ba": 0.02, "V": 0.69}, "threshold_shift_V": -1.724, "largest_force_left_eV_per_angstrom": 0.607, "dopants": {"Ba": {"effective_coordination_number": 5.4, "oxygen_bond_angstrom": 2.699, "share_of_its_oxygens_on_Si": 0.61, "share_of_its_oxygens_on_Hf": 0.39}, "V": {"effective_coordination_number": 3.91, "oxygen_bond_angstrom": 1.735, "share_of_its_oxygens_on_Si": 0.0, "share_of_its_oxygens_on_Hf": 0.62}}, "Si_O_Si_bridges": 42, "oxygens_on_one_Si": 12, "O_O_bonds": 0}, "structure_from_the_learned_potentials": {"cell_angstrom": [10.5, 10.5, 30.0], "elements": "Si O O O O Si O Si O O O O O O O O Si O O O O Si Si O Si Si Si Si O O O O O O O O O Si O O O Si Si O O O Si O Si Si Si Si O O Si O O O O O O O Si Si O O Si Si O Si O O Hf O O O Hf O O Hf O Hf Hf Hf O O O Hf Hf Hf O O O O O O O O O O O Hf O Hf Hf O O O Hf Hf O Hf O Hf O O O O O Hf Hf O O O O O Hf O O O O Hf Hf O Hf O O O O O O O Hf Hf O Ba Ba O O Ba Ba V O O V Ba O Ba O O O O O", "tags": "1111100110011010000000000111011101111111110010011001101101101011000000012121111111212112121212121221222211211111112122222122211122122111222212221111111111111111111", "positions_angstrom": [[2.678, 0.126, 11.353], [5.4, 2.72, 11.294], [7.584, 10.115, 12.604], [2.415, 9.498, 12.433], [4.024, 10.379, 10.468], [8.188, 0.898, 6.896], [1.486, 5.811, 5.248], [4.409, 2.124, 12.499], [1.971, 4.818, 12.272], [5.612, 6.841, 7.244], [10.018, 4.666, 8.507], [7.8, 7.036, 11.635], [8.906, 6.447, 13.981], [2.063, 1.444, 7.868], [8.833, 9.314, 10.341], [3.98, 1.221, 5.919], [5.26, 0.381, 6.49], [0.76, 6.857, 7.563], [5.217, 0.581, 8.09], [10.128, 4.132, 6.0], [8.543, 2.496, 7.223], [6.962, 6.324, 8.043], [1.515, 7.2, 6.157], [6.756, 0.891, 6.084], [4.861, 9.972, 9.198], [0.732, 4.871, 11.311], [9.661, 2.087, 10.724], [6.625, 0.677, 13.394], [9.312, 0.175, 5.922], [4.302, 3.068, 13.779], [5.313, 6.342, 11.925], [2.466, 2.524, 17.251], [3.102, 7.544, 6.37], [9.78, 0.818, 11.791], [5.108, 0.672, 12.833], [2.9, 1.658, 11.96], [6.255, 9.387, 9.793], [10.129, 5.99, 15.05], [1.552, 0.053, 10.156], [10.283, 1.653, 9.293], [6.555, 5.733, 9.53], [6.976, 2.972, 11.637], [1.259, 4.335, 5.961], [4.125, 8.691, 8.505], [10.21, 6.084, 11.68], [7.865, 5.227, 7.177], [2.407, 1.551, 6.237], [9.722, 8.601, 12.598], [9.187, 7.039, 12.482], [0.943, 5.465, 8.384], [9.067, 4.085, 7.256], [7.732, 9.168, 9.181], [7.279, 2.173, 13.03], [0.387, 9.993, 7.787], [8.986, 9.866, 11.844], [7.222, 4.556, 11.846], [1.448, 0.438, 5.541], [8.075, 2.436, 10.548], [1.141, 0.772, 15.72], [7.754, 7.709, 8.475], [10.461, 3.417, 11.252], [8.077, 10.421, 8.242], [6.655, 5.952, 11.167], [1.167, 1.545, 17.108], [0.643, 8.482, 5.604], [5.111, 9.277, 6.165], [0.287, 9.986, 6.163], [4.492, 8.036, 7.048], [2.027, 2.975, 5.504], [0.948, 0.635, 8.788], [1.867, 4.512, 7.464], [9.992, 4.36, 15.256], [8.472, 9.696, 23.214], [4.844, 7.895, 15.858], [4.592, 9.689, 24.7], [5.966, 2.892, 20.366], [7.534, 2.494, 19.131], [9.885, 6.341, 16.668], [6.591, 0.469, 14.946], [2.243, 6.253, 19.335], [8.682, 4.298, 19.022], [5.012, 7.824, 20.654], [0.638, 0.935, 24.311], [2.276, 9.646, 19.393], [7.357, 0.947, 22.931], [5.975, 6.108, 20.477], [8.719, 9.624, 21.03], [5.889, 0.942, 24.324], [7.413, 9.618, 19.316], [3.23, 6.18, 23.22], [3.475, 9.828, 21.092], [1.783, 9.682, 24.738], [3.305, 6.57, 17.446], [4.592, 6.184, 24.702], [3.448, 6.146, 21.118], [1.784, 6.18, 24.739], [8.829, 6.202, 21.115], [7.037, 6.196, 24.752], [1.787, 2.681, 24.738], [1.032, 7.945, 19.008], [4.642, 4.44, 22.737], [0.64, 7.933, 24.315], [4.638, 0.937, 22.739], [0.639, 4.432, 24.314], [2.393, 2.751, 19.357], [7.585, 9.538, 17.26], [4.595, 2.692, 24.694], [3.254, 9.407, 17.378], [9.825, 4.416, 17.387], [10.058, 7.88, 20.525], [8.743, 2.658, 21.069], [4.891, 0.905, 20.635], [0.836, 4.664, 18.678], [9.955, 4.544, 20.632], [9.885, 0.947, 22.727], [3.513, 2.663, 21.117], [9.889, 7.941, 22.732], [4.642, 7.932, 22.742], [9.842, 9.696, 24.685], [5.888, 4.442, 24.326], [8.475, 6.196, 23.22], [3.434, 7.944, 19.463], [7.36, 7.944, 22.934], [7.038, 2.693, 24.746], [7.034, 9.694, 24.744], [9.625, 8.777, 15.893], [4.84, 4.536, 20.7], [6.036, 9.587, 20.867], [2.111, 0.932, 22.923], [9.843, 6.19, 24.693], [0.736, 9.77, 20.738], [8.473, 2.697, 23.216], [3.228, 9.683, 23.221], [7.261, 2.778, 17.241], [10.084, 0.941, 20.597], [10.355, 2.516, 17.178], [9.886, 4.444, 22.731], [2.115, 7.931, 22.93], [7.36, 4.449, 22.936], [2.111, 4.432, 22.925], [0.776, 6.132, 20.768], [9.845, 2.692, 24.687], [5.891, 7.94, 24.329], [3.228, 2.684, 23.216], [6.206, 0.801, 19.019], [3.029, 7.152, 11.49], [1.749, 8.837, 15.072], [8.786, 8.029, 18.883], [8.757, 0.828, 19.08], [6.05, 5.792, 14.616], [8.812, 0.834, 15.927], [4.308, 7.98, 17.432], [3.508, 1.003, 19.187], [3.472, 4.443, 19.19], [8.535, 8.079, 16.974], [1.782, 3.319, 14.252], [1.429, 5.52, 9.911], [4.955, 1.229, 16.713], [1.019, 6.486, 14.486], [7.437, 7.033, 16.308], [1.058, 0.732, 18.553], [0.734, 2.681, 20.494], [5.715, 8.261, 18.624]]}, "structure_after_r2SCAN": {"cell_angstrom": [10.5, 10.5, 30.0], "elements": "Si O O O O Si O Si O O O O O O O O Si O O O O Si Si O Si Si Si Si O O O O O O O O O Si O O O Si Si O O O Si O Si Si Si Si O O Si O O O O O O O Si Si O O Si Si O Si O O Hf O O O Hf O O Hf O Hf Hf Hf O O O Hf Hf Hf O O O O O O O O O O O Hf O Hf Hf O O O Hf Hf O Hf O Hf O O O O O Hf Hf O O O O O Hf O O O O Hf Hf O Hf O O O O O O O Hf Hf O Ba Ba O O Ba Ba V O O V Ba O Ba O O O O O", "tags": "1111100110011010000000000111011101111111110010011001101101101011000000012121111111212112121212121221222211211111112122222122211122122111222212221111111111111111111", "positions_angstrom": [[2.718, 0.176, 11.357], [5.489, 2.722, 11.342], [7.797, 10.01, 12.699], [2.502, 9.604, 12.491], [4.03, 10.451, 10.43], [8.188, 0.898, 6.896], [1.486, 5.811, 5.248], [4.585, 1.994, 12.539], [2.063, 4.732, 12.225], [5.612, 6.841, 7.244], [10.018, 4.666, 8.507], [7.924, 7.056, 11.677], [9.22, 6.744, 13.971], [2.063, 1.444, 7.868], [8.832, 9.333, 10.296], [3.98, 1.221, 5.919], [5.26, 0.381, 6.49], [0.76, 6.857, 7.563], [5.217, 0.581, 8.09], [10.128, 4.132, 6.0], [8.543, 2.496, 7.223], [6.962, 6.324, 8.043], [1.515, 7.2, 6.157], [6.756, 0.891, 6.084], [4.861, 9.972, 9.198], [0.833, 4.805, 11.261], [9.669, 2.11, 10.631], [6.883, 0.71, 13.376], [9.312, 0.175, 5.922], [4.536, 2.769, 13.923], [5.412, 6.535, 11.858], [2.87, 3.018, 17.227], [3.102, 7.544, 6.37], [9.81, 0.859, 11.702], [5.396, 0.561, 12.734], [3.056, 1.667, 11.992], [6.255, 9.392, 9.8], [10.544, 6.365, 14.944], [1.559, 0.119, 10.183], [10.257, 1.646, 9.202], [6.615, 5.744, 9.535], [7.064, 3.025, 11.602], [1.259, 4.335, 5.961], [4.125, 8.691, 8.505], [10.289, 5.993, 11.655], [7.865, 5.227, 7.177], [2.407, 1.551, 6.237], [9.997, 8.62, 12.362], [9.392, 7.095, 12.385], [0.943, 5.465, 8.384], [9.067, 4.085, 7.256], [7.719, 9.17, 9.167], [7.52, 2.17, 12.915], [0.387, 9.993, 7.787], [9.129, 9.866, 11.777], [7.278, 4.604, 11.802], [1.448, 0.438, 5.541], [8.103, 2.514, 10.44], [1.457, 1.247, 15.812], [7.754, 7.709, 8.475], [10.537, 3.384, 11.131], [8.077, 10.421, 8.242], [6.73, 6.004, 11.16], [1.547, 2.049, 17.184], [0.643, 8.482, 5.604], [5.111, 9.277, 6.165], [0.287, 9.986, 6.163], [4.492, 8.036, 7.048], [2.027, 2.975, 5.504], [0.948, 0.635, 8.788], [1.867, 4.512, 7.464], [10.451, 4.752, 15.208], [8.986, 10.35, 23.19], [5.092, 8.906, 15.828], [5.106, 10.343, 24.676], [6.452, 3.572, 20.339], [8.049, 3.158, 19.15], [10.335, 6.828, 16.512], [6.913, 0.665, 14.936], [2.686, 6.88, 19.292], [9.131, 4.996, 19.067], [5.464, 8.519, 20.626], [1.152, 1.589, 24.287], [2.729, 10.284, 19.458], [7.871, 1.601, 22.907], [6.426, 6.814, 20.401], [9.218, 10.274, 21.009], [6.403, 1.596, 24.301], [7.915, 10.344, 19.321], [3.744, 6.834, 23.196], [4.012, 10.446, 21.074], [2.297, 10.336, 24.715], [3.65, 7.329, 17.347], [5.106, 6.838, 24.678], [3.925, 6.8, 21.08], [2.298, 6.834, 24.715], [9.33, 6.873, 21.085], [7.551, 6.85, 24.729], [2.301, 3.335, 24.714], [1.466, 8.606, 18.988], [5.156, 5.094, 22.713], [1.154, 8.587, 24.292], [5.152, 1.591, 22.715], [1.153, 5.086, 24.29], [2.865, 3.426, 19.329], [8.078, 10.314, 17.245], [5.109, 3.346, 24.67], [3.56, 10.138, 17.448], [10.169, 4.937, 17.362], [10.524, 8.529, 20.518], [9.243, 3.306, 21.033], [5.377, 1.597, 20.605], [1.254, 5.267, 18.62], [10.453, 5.205, 20.604], [10.399, 1.601, 22.703], [4.005, 3.348, 21.076], [10.403, 8.595, 22.708], [5.156, 8.586, 22.718], [10.356, 10.35, 24.661], [6.403, 5.096, 24.303], [8.989, 6.85, 23.196], [3.873, 8.569, 19.43], [7.874, 8.598, 22.91], [7.552, 3.347, 24.723], [7.549, 10.347, 24.72], [10.046, 9.432, 15.831], [5.317, 5.226, 20.671], [6.543, 10.262, 20.828], [2.625, 1.586, 22.899], [10.357, 6.844, 24.669], [1.235, 10.403, 20.809], [8.987, 3.35, 23.192], [3.742, 10.337, 23.198], [8.059, 3.49, 17.228], [10.602, 1.589, 20.596], [10.79, 3.061, 17.246], [10.401, 5.098, 22.707], [2.63, 8.585, 22.906], [7.874, 5.103, 22.912], [2.626, 5.086, 22.901], [1.281, 6.774, 20.736], [10.359, 3.346, 24.663], [6.405, 8.594, 24.305], [3.742, 3.338, 23.192], [6.687, 1.509, 18.978], [2.922, 7.156, 11.774], [2.061, 9.217, 15.26], [9.243, 8.725, 18.847], [9.236, 1.483, 19.106], [6.563, 7.636, 14.25], [9.162, 1.635, 15.704], [4.657, 8.744, 17.446], [3.965, 1.663, 19.196], [3.946, 5.11, 19.127], [8.973, 8.842, 16.989], [2.187, 3.54, 14.411], [1.484, 5.509, 9.886], [5.347, 1.662, 16.675], [1.385, 6.885, 14.263], [7.863, 7.75, 16.434], [1.469, 1.33, 18.658], [1.242, 3.342, 20.502], [6.092, 9.017, 18.541]]}, "run_times": ["melt and quench of 2 cells with the learned potential PET-MAD, 64 runs (163 atoms): 2,195 to 5,053 s each on 4 vCPUs (AMD EPYC, Intel Xeon).", "r²SCAN relaxation, 128 runs (163 atoms): 127 to 901 s each on 16 vCPUs (AMD EPYC, Intel Xeon).", "HSE06 single point, 4 runs (163 atoms): 440 to 866 s each on 16 vCPUs (AMD EPYC, Intel Xeon)."]}